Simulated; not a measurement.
{"formula": "Tm2Ni3Si5", "space_group": "Ibam", "property": "Bader charges", "method": {"name": "r²SCAN, with Bader's analysis of the density", "program": "our DFT code", "known_error": "In our tests on ten compounds of lanthanides with 4f in the core, our DFT code's charge on the lanthanide was 0.03 to 0.08 e higher than VASP's, and no other element's differed by more."}, "notes": ["Sites are numbered by element in the order of the structure's list, and are given only where an element's atoms differ by 0.05 e or more.", "A Bader charge is not an oxidation state: in a salt it's usually smaller, and in an alloy it also counts how the atoms share the space.", "Our own script averages the atoms' charges, and gives any maximum of the density on a bond between two like atoms of a non-metal or metalloid to those atoms.", "Electrons between the atoms, as in an electride, count as an atom's unless the density has a maximum there.", "The remaining notes are on the crystal's structure and ground state.", "Tm is calculated as trivalent, with its 4f electrons held in the core, so their moment and levels are left out. Its PAW file is pslibrary's, regenerated with an added f projector that was set by agreement with VASP."], "structure": {"cell": {"a": 9.514, "b": 10.929, "c": 5.58}, "sites": [["Tm", "8j", 0.236, 0.3686, 0], ["Ni", "4a", 0, 0, 0.25], ["Ni", "8j", 0.1146, 0.634, 0], ["Si", "4b", 0.5, 0, 0.25], ["Si", "8g", 0, 0.2348, 0.25], ["Si", "8j", 0.1521, 0.1074, 0]], "relaxed_in": "r²SCAN", "starting_structure": "a calculated one from the Materials Project"}, "values": {"mean_charges_e": {"Tm": 1.62, "Ni": -0.87, "Si": -0.13}, "charges_of_unlike_sites_e": {"Ni1": -0.5, "Ni2": -1.06, "Si1": 0.11, "Si2": -0.06, "Si3": -0.3}, "mean_basin_volumes_Å3": {"Tm": 14.2, "Ni": 14.2, "Si": 14.8}}, "ground_state": {"method": "r²SCAN", "program": "our DFT code", "energy_above_hull_meV_per_atom": 0, "magnetic_order_without_4f_moments": "none"}, "run_times": {"this_property": ["Our DFT code, r²SCAN single point with Bader charges (20 atoms, 360 k-points): 30 s on 16 vCPUs (AMD EPYC)."]}}